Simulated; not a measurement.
{"formula": "YZnInSe3", "space_group": "Pnma", "property": "electric field gradients and quadrupole couplings", "method": {"name": "r²SCAN+rVV10", "program": "dft", "known_error": "In our tests on 74 crystals, 83 quadrupole couplings of various elements lay typically 10% from the measured ones, and within 25% four times in five, though small ones can be far off."}, "notes": ["The gradients are for atoms at rest. Vzz is the tensor's principal value of largest size. A coupling is the size of eQVzz/h, for the isotope's tabulated quadrupole moment Q (Stone, IAEA, INDC(NDS)-0833, 2021). A site's number counts its element's sites in the structure's order.", "Spin–orbit coupling is left out, which can move the gradients at and beside In. In our tests it moved some heavy elements' by next to nothing, and Bi's in Bi₂Se₃ by over half.", "The remaining notes are on the crystal's structure and ground state.", "The gap in r²SCAN+rVV10 is typically 20 to 30% too narrow, by our tests."], "caution": "Some of these results are doubtful; see the notes after them.", "values": {"sites": {"Y": {"Vzz_1e21_V_per_m2": 3.3, "asymmetry": 0.06}, "Zn": {"Vzz_1e21_V_per_m2": -3.05, "asymmetry": 0.27, "isotope": "67Zn", "quadrupole_coupling_size_MHz": 8.99, "highest_NQR_line_MHz": 2.66}, "In": {"Vzz_1e21_V_per_m2": -0.79, "asymmetry": 1.0, "isotope": "115In", "quadrupole_coupling_size_MHz": 14.7, "highest_NQR_line_MHz": 2.24}, "Se1": {"Vzz_1e21_V_per_m2": 13.4, "asymmetry": 0.21}, "Se2": {"Vzz_1e21_V_per_m2": -11.8, "asymmetry": 0.79}, "Se3": {"Vzz_1e21_V_per_m2": 13.8, "asymmetry": 0.25}}}, "structure": {"cell": {"a": 10.839, "b": 4.065, "c": 14.256}, "sites": [["Y", "4c", 0.013, 0.25, 0.2454], ["Zn", "4c", 0.2384, 0.25, 0.7121], ["In", "4c", 0.2719, 0.25, -0.0002], ["Se", "4c", 0.0485, 0.25, 0.6206], ["Se", "4c", 0.2612, 0.25, 0.3178], ["Se", "4c", 0.422, 0.25, 0.6145]], "relaxed_in": "r²SCAN+rVV10", "starting_structure": "a calculated one from the Open Quantum Materials Database"}, "ground_state": {"method": "r²SCAN+rVV10", "program": "dft", "energy_above_hull_meV_per_atom": 59, "magnetic_order": "none"}, "notes_on_the_results": {"notes": ["By Löwdin's projections, In's p orbital along the axis of Vzz holds 0.32 electrons, and the two across it 0.31 each on average. These counts move charge from anions to cations, so they compare only between sites with like neighbours, and to about 0.03 electron. In our tests an imbalance of under 0.2 electron followed the gradient poorly.", "Where the asymmetry is near 1, Vzz's sign and axis say little."]}, "run_times": {"this_property": ["r²SCAN+rVV10 single point with electric field gradients (24 atoms, 72 k-points): 35 s on 16 vCPUs (Intel Xeon).", "r²SCAN+rVV10 single point (24 atoms, 72 k-points): 61 s on 16 vCPUs (Intel Xeon).", "Together these used 26 vCPU-minutes."]}}